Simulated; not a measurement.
{"formula": "Cu5(NH3)4(CN)6", "space_group": "P2_1/c", "property": "refractive index and optical absorption", "method": {"name": "r²SCAN+rVV10 by independent particles, moved to HSE06's gap, without excitons, local fields, phonons or spin–orbit coupling", "program": "dft", "known_error": "We have no test on magnets, and in our tests on 54 other crystals with direct gaps over 1.2 eV, it missed the refractive index measured below the gap by 3% on average."}, "notes": ["The onsets share the error of HSE06's gap. In our tests on 44 magnetic insulators of 3d metals, HSE06 missed the measured gap, mostly an edge of absorption, by 0.7 eV on average, and was usually too wide.", "Coordinates of k are in the reciprocal axes of the conventional cell.", "The remaining notes are on the crystal's structure and ground state.", "Without a U, the gap in r²SCAN+rVV10 of a compound with moments on an open d shell can be several times too narrow.", "r²SCAN+rVV10 can choose the wrong magnetic order, or give one to a crystal that really has none."], "caution": "Some of these results are doubtful; see the notes after them.", "values": {"refractive_index_at_long_wavelengths": 1.82, "electronic_permittivity": 3.31, "refractive_index_at_589_nm": 1.87, "refractive_index_at_589_nm_by_polarisation": {"at 27° from c": 1.7, "at 58° from a": 1.88, "along b": 2.01}, "birefringence_at_long_wavelengths": 0.287, "birefringence_at_589_nm": 0.308, "abbe_number": 25, "onset_of_direct_absorption_at_1_per_μm_eV": 3.42, "onset_above_band_gap_eV": 0.4, "onset_of_direct_absorption_at_10_per_μm_eV": 4.99, "direct_absorption_at_589_nm_per_μm": 0, "efficiency_of_an_ideal_solar_cell_0.5_μm_thick_by_direct_absorption_percent": 1.8}, "structure": {"cell": {"a": 7.135, "b": 8.821, "c": 12.654, "beta": 120.45}, "sites": [["Cu", "2a", 0, 0, 0], ["Cu", "4e", 0.3266, 0.1035, 0.5403], ["Cu", "4e", 0.3602, 0.0996, 0.8019], ["C", "4e", 0.0974, 0.015, 0.6825], ["C", "4e", 0.3981, 0.1968, 0.0828], ["C", "4e", 0.4598, 0.204, 0.354], ["N", "4e", 0.0631, 0.0394, 0.3948], ["N", "4e", 0.0875, 0.6566, 0.4177], ["N", "4e", 0.1243, 0.6231, 0.6562], ["N", "4e", 0.4513, 0.07, 0.1071], ["N", "4e", 0.4718, 0.582, 0.1122], ["H", "4e", 0.0051, 0.6501, 0.6748], ["H", "4e", 0.0338, 0.1763, 0.17], ["H", "4e", 0.1271, 0.7598, 0.4595], ["H", "4e", 0.2207, 0.6201, 0.415], ["H", "4e", 0.1945, 0.7227, 0.6544], ["H", "4e", 0.2399, 0.5633, 0.7295]], "relaxed_in": "r²SCAN+rVV10", "starting_structure": "a measured one from the Crystallography Open Database"}, "ground_state": {"method": "r²SCAN+rVV10", "program": "dft", "energy_above_hull_meV_per_atom": 170, "magnetic_order": "antiferromagnetic"}, "notes_on_the_results": {"notes": ["Every transition is moved up by 1.83 eV, which makes the least direct gap 3.05 eV, as in HSE06. The band gap in HSE06 is 3.02 eV, and without phonons nothing is absorbed between the two.", "The transition across r²SCAN+rVV10's least direct gap, at a point near k = (0.43, 0.21, −0.85), is forbidden or nearly so: its Kane energy 2|p|²/m is under 0.01 eV. No transition at that point up to 3.0 eV higher has a mean Kane energy of 1 eV.", "Direct absorption that is under 1 per μm, but can still matter in a thick piece, begins at the least direct gap of 3.05 eV.", "Some polarisation reaches 1 per μm at 3.13 eV, and each has done so by 4.28 eV. But they don't all reach it at once until 4.61 eV.", "Up to 10 eV, the mean ε₂, smoothed by 0.1 eV, has a peak of 5.4 at 6.8 eV.", "Sunlight (AM1.5G) offers 1.7 mA/cm² above the band gap of 3.02 eV, of which a film 500 nm thick on a mirror, with no reflection at its front, absorbs 0.7. With only the radiative loss of a perfect absorber with that gap, a film's efficiency would be 1.8%. That is as uncertain as the absorption near the edge.", "The shift exceeds the gap that it corrects, so the strength of the absorption near the edge is uncertain. Where that absorption is strong, the index is uncertain too, even at long wavelengths. In a magnet one shift for all transitions is crude, and those within an ion's own shell, which colour many such crystals, are missing. Local fields would lower the index and the absorption most for light polarised perpendicular to its layers. In our tests on four layered semiconductors, that index less the one within the layers was 0.2 to 0.6 too high, so a large birefringence may be half the real one, and a small one many times too small or of the wrong sign.", "The remaining notes are on the crystal's structure and ground state.", "Its volume ends 9% smaller and its cell's a ends 7% shorter than in the measured structure from which it began. The calculation leaves out thermal and zero-point expansion.", "The spins lie 7.1 Å or more apart and hardly couple, so they would be paramagnetic at all but the lowest temperatures."]}, "run_times": {"this_property": ["HSE06 single point with band energies (66 atoms, 12 k-points, bands at 11 k-points, spin-polarised): 1.9 min on 32 vCPUs (AMD EPYC).", "r²SCAN+rVV10 single point with independent-particle optics (66 atoms, 72 k-points, 36-point k-mesh for the optics, 344 bands, k·p interpolation between the k-points, spin-polarised): 3.0 min on 16 vCPUs (AMD EPYC).", "r²SCAN+rVV10 single point with independent-particle optics (66 atoms, 72 k-points, 1 k-point for the optics, 80 empty bands, spin-polarised): 3.4 min on 16 vCPUs (AMD EPYC).", "Together these used 2.7 vCPU-hours."]}}